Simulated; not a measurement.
{"formula": "InAl2As3", "space_group": "Cc", "property": "band gap", "method": {"name": "HSE06, without phonons or spin–orbit coupling, but for the values that name the coupling", "program": "dft", "known_error": "In our tests on 150 semiconductors to which it gave 1 to 4 eV, HSE06 missed the measured gap by 0.3 eV on average, and was up to about 1 eV too narrow in ionic ones."}, "notes": ["In our tests on 16 gaps under 4 eV, HSE06 with the coupling was 0.2 eV narrower than measured on average, and it can be 1 eV narrower in an ionic crystal."], "values": {"band_gap_eV": 2.04, "gap_type": "direct", "valence_top_at": "Γ", "conduction_bottom_at": "Γ", "least_direct_gap_eV": 2.04, "band_gap_with_spin_orbit_eV": 1.95}, "structure": {"cell": {"a": 7.094, "b": 12.305, "c": 7.089, "beta": 109.35}, "sites": [["In", "4a", 0, 0.0863, 0], ["Al", "4a", 0.0007, 0.2534, 0.5007], ["Al", "4a", 0.0005, 0.4172, 1.0001], ["As", "4a", 0.1076, 0.4178, 0.3676], ["As", "4a", 0.1329, 0.2605, 0.8694], ["As", "4a", 0.1367, 0.0926, 0.3902]], "relaxed_in": "r²SCAN+rVV10", "starting_structure": "a calculated one from the Alexandria database"}, "ground_state": {"method": "r²SCAN+rVV10", "program": "dft", "energy_above_hull_meV_per_atom": 3, "band_gap_eV": 1.74, "magnetic_order": "none"}, "notes_on_the_results": {"notes": ["The gap with spin–orbit coupling is HSE06's, less the 0.09 eV that the coupling takes from the gap in r²SCAN on this structure."]}, "run_times": {"this_property": ["HSE06 single point with band energies (12 atoms, 36 k-points, bands at 2 k-points): 72 s on 16 vCPUs (AMD EPYC).", "r²SCAN single point, 2 runs (12 atoms): 11 s (36 k-points) and 28 s (135 k-points) on 4 vCPUs (AMD EPYC).", "r²SCAN single point with band energies (12 atoms, 36 k-points, bands at 64 k-points): 12 s on 16 vCPUs (AMD EPYC).", "r²SCAN single point with band energies (12 atoms, 36 k-points, bands at 21 k-points): 17 s on 4 vCPUs (AMD EPYC).", "r²SCAN+SOC single point with band energies (12 atoms, 36 k-points, with a search for the band edges): 6.9 min on 16 vCPUs (AMD EPYC).", "Together these used 2.3 vCPU-hours.", "Of these, the runs added for a study of the band edges with spin–orbit coupling used 2.0 vCPU-hours."]}}